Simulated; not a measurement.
{"formula": "BaSrBiNbO6", "space_group": "P222", "property": "spin–orbit splittings at the band edges", "method": {"name": "r²SCAN with spin–orbit coupling", "program": "dft", "known_error": "In our tests on 11 semiconductors with no atom heavier than tellurium, r²SCAN's split-off energies were typically 5% under the measured ones (in Carrier and Wei, arXiv:cond-mat/0403409), while its gaps are usually too narrow, and its spin splittings have had only one test against measurement (Sakano et al., arXiv:1205.3005)."}, "notes": ["The bands, and so the gap, were made self-consistent with spin–orbit coupling, with no atom moved.", "The ground state's gap with the coupling is from another run, whose band edges were sought in another way.", "Coordinates of k are in the reciprocal axes of the conventional cell.", "The remaining notes are on the crystal's structure and ground state.", "With spin–orbit coupling a gap in r²SCAN is usually too narrow, so it needn't be nearer the real one than the gap without."], "caution": "The crystal's structure or ground state is in some doubt; see the notes after the results.", "values": {"r²SCAN_gap_without_the_coupling_eV": 2.65, "r²SCAN_gap_with_the_coupling_eV": 2.25, "valence_top_at": "zone-boundary point k = (0.5, 0.5, 0.5)", "conduction_bottom_at": "near k = (0.42, 0.5, 0.5)", "valence_spin_splitting_meV": 0, "valence_spin_splitting_coefficient_α_eV_Å": 0.12, "conduction_spin_splitting_meV": 65, "conduction_spin_splitting_coefficient_α_eV_Å": 0.61}, "structure": {"cell": {"a": 8.496, "b": 8.582, "c": 8.442}, "sites": [["Ba", "1a", 0, 0, 0], ["Ba", "1b", 0.5, 0, 0], ["Ba", "1d", 0, 0, 0.5], ["Ba", "1h", 0.5, 0.5, 0.5], ["Sr", "1c", 0, 0.5, 0], ["Sr", "1e", 0.5, 0.5, 0], ["Sr", "1f", 0.5, 0, 0.5], ["Sr", "1g", 0, 0.5, 0.5], ["Bi", "4u", 0.249, 0.2599, 0.2557], ["Nb", "4u", 0.2497, 0.2561, 0.7507], ["O", "4u", 0.0186, 0.2478, 0.7033], ["O", "4u", 0.2084, 0.2997, 0.9757], ["O", "4u", 0.2312, 0.4909, 0.6994], ["O", "4u", 0.2581, 0.0336, 0.7887], ["O", "4u", 0.2972, 0.216, 0.5177], ["O", "4u", 0.4777, 0.2875, 0.7896]], "relaxed_in": "r²SCAN", "starting_structure": "a calculated one from the Materials Project"}, "ground_state": {"method": "r²SCAN", "program": "dft", "energy_above_hull_meV_per_atom": 51, "magnetic_order": "none"}, "notes_on_the_results": {"notes": ["Without the coupling, neither edge is a threefold level that lies clear of the other bands, so no split-off energy is given.", "Spins at the valence edge: the band's two branches lie within 1 meV of each other. Near the zone-boundary point k = (0.5, 0.5, 0.5) they part by 2αk, with a linear coefficient α of 0.12 eV Å along [1 0 0], 0.07 along [0 1 0], and next to nothing at right angles to both. The spins point towards the point or away from it, in a radial pattern. Their component along any one axis makes up at most 73% of their squared length, with each direction of k weighted by its splitting squared. Rashba's pattern makes up 0% of the spins' squared length, with the same weights.", "Spins at the conduction edge: the band's two branches lie 65 meV apart. The edge lies 0.062 Å⁻¹ from the zone-boundary point k = (0.5, 0.5, 0.5), where time reversal makes them meet, and 21 meV lower than the band there. Near that point they part by 2αk, with a linear coefficient α of 0.61 eV Å along [1 0 0], 0.28 along [0 0 1], and 0.19 at right angles to both. The spins keep mostly to one axis, along [1 0 0]. Their component along it makes up 93% of their squared length, with each direction of k weighted by its splitting squared. But the spin–orbit field that splits the branches keeps less to one axis than the spins do, since they follow it more fully along some axes than along others. The field's share, which is the largest α² over the sum of α² along α's three principal axes, is 76%, and counts as the overall share. Rashba's pattern makes up 0% of the spins' squared length, with the same weights.", "The remaining notes are on the crystal's structure and ground state.", "The ground state's band edges weren't searched for again with spin–orbit coupling, so its gap with that may be too wide.", "Without spin–orbit coupling, a wide gap in r²SCAN of an oxide of Bi is typically within about 10% of the measured edge of absorption."]}, "run_times": {"this_property": ["r²SCAN+SOC single point with band energies (40 atoms, 3×3×3 k-mesh, with a search for the band edges over many further k-points): 11 min on 16 vCPUs (Intel Xeon)."]}}